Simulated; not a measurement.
{"formula": "PbAl12O19", "space_group": "P6_3/mmc", "property": "electric field gradients and quadrupole couplings", "method": {"name": "r²SCAN", "program": "dft", "known_error": "In our tests on 74 crystals, 83 quadrupole couplings of various elements lay typically 10% from the measured ones, and within 25% four times in five, though small ones can be far off."}, "notes": ["The gradients are for atoms at rest. Vzz is the tensor's principal value of largest size. A coupling is the size of eQVzz/h, for the isotope's tabulated quadrupole moment Q (Stone, IAEA, INDC(NDS)-0833, 2021). A site's number counts its element's sites in the structure's order.", "Spin–orbit coupling is left out, which can move the gradients at and beside Pb. In our tests it moved some heavy elements' by next to nothing, and Bi's in Bi₂Se₃ by over half.", "We haven't compared a gradient at Pb with measurement, so the known error doesn't cover it.", "The remaining notes are on the crystal's structure and ground state.", "The gap in r²SCAN is typically 20 to 30% too narrow, by our tests.", "With spin–orbit coupling a gap in r²SCAN is usually too narrow, so it needn't be nearer the real one than the gap without."], "caution": "Some of these results are doubtful; see the notes after them.", "structure": {"cell": {"a": 5.579, "c": 21.957}, "sites": [["Pb", "2c", "1/3", "2/3", 0.25], ["Al", "2a", 0, 0, 0], ["Al", "2b", 0, 0, 0.25], ["Al", "4f", "1/3", "2/3", 0.5285], ["Al", "4f", "1/3", "2/3", 0.6904], ["Al", "12k", 0.168, 0.336, 0.1085], ["O", "4e", 0, 0, 0.1494], ["O", "4f", "1/3", "2/3", 0.0541], ["O", "6h", 0.8179, 0.6358, 0.25], ["O", "12k", 0.1547, 0.3094, 0.5519], ["O", "12k", 0.4986, 0.9972, 0.1474]], "relaxed_in": "r²SCAN", "starting_structure": "a calculated one from the Materials Cloud three-dimensional crystals database, as copied in the data set Massive Atomic Diversity"}, "values": {"sites": {"Pb": {"Vzz_1e21_V_per_m2": 0.88, "asymmetry": 0.0}, "Al1": {"Vzz_1e21_V_per_m2": 0.121, "asymmetry": 0.0, "Vzz_axis": "along c", "isotope": "27Al", "quadrupole_coupling_size_MHz": 0.427, "highest_NQR_line_MHz": 0.128}, "Al2": {"Vzz_1e21_V_per_m2": 6.06, "asymmetry": 0.0, "Vzz_axis": "along c", "isotope": "27Al", "quadrupole_coupling_size_MHz": 21.5, "highest_NQR_line_MHz": 6.45}, "Al3": {"Vzz_1e21_V_per_m2": 0.75, "asymmetry": 0.0, "Vzz_axis": "along c (towards a neighbouring O)", "isotope": "27Al", "quadrupole_coupling_size_MHz": 2.65, "highest_NQR_line_MHz": 0.796}, "Al4": {"Vzz_1e21_V_per_m2": 0.27, "asymmetry": 0.0, "Vzz_axis": "along c", "isotope": "27Al", "quadrupole_coupling_size_MHz": 0.961, "highest_NQR_line_MHz": 0.288}, "Al5": {"Vzz_1e21_V_per_m2": 1.29, "asymmetry": 0.87, "Vzz_axis": "at 68° to its shortest bond (to O)", "isotope": "27Al", "quadrupole_coupling_size_MHz": 4.57, "highest_NQR_line_MHz": 1.23}, "O1": {"Vzz_1e21_V_per_m2": 1.26, "asymmetry": 0.0, "isotope": "17O", "quadrupole_coupling_size_MHz": 0.782, "highest_NQR_line_MHz": 0.235}, "O2": {"Vzz_1e21_V_per_m2": 3.77, "asymmetry": 0.0, "isotope": "17O", "quadrupole_coupling_size_MHz": 2.33, "highest_NQR_line_MHz": 0.7}, "O3": {"Vzz_1e21_V_per_m2": 4.04, "asymmetry": 0.26, "isotope": "17O", "quadrupole_coupling_size_MHz": 2.5, "highest_NQR_line_MHz": 0.74}, "O4": {"Vzz_1e21_V_per_m2": 3.74, "asymmetry": 0.15, "isotope": "17O", "quadrupole_coupling_size_MHz": 2.31, "highest_NQR_line_MHz": 0.691}, "O5": {"Vzz_1e21_V_per_m2": -3.45, "asymmetry": 0.79, "isotope": "17O", "quadrupole_coupling_size_MHz": 2.14, "highest_NQR_line_MHz": 0.585}}}, "ground_state": {"method": "r²SCAN", "program": "dft", "energy_above_hull_meV_per_atom": 6, "magnetic_order": "none"}, "notes_on_the_results": {"notes": ["By Löwdin's projections, Al2's p orbital along the axis of Vzz holds 0.37 electrons, and the two across it 0.43 each on average; Al3's p orbital along the axis of Vzz holds 0.36 electrons, and the two across it 0.38 each on average; Al5's p orbital along the axis of Vzz holds 0.41 electrons, and the two across it 0.42 each on average. These counts move charge from anions to cations, so they compare only between sites with like neighbours, and to about 0.03 electron. In our tests an imbalance of under 0.2 electron followed the gradient poorly.", "Where the asymmetry is near 1, Vzz's sign and axis say little.", "The remaining notes are on the crystal's structure and ground state.", "The ground state's band edges weren't searched for again with spin–orbit coupling, so its gap with that may be too wide."]}, "run_times": {"this_property": ["r²SCAN single point with electric field gradients (64 atoms, 98 k-points): 12 s on 16 vCPUs (AMD EPYC).", "r²SCAN single point (64 atoms, 98 k-points): 14 s on 16 vCPUs (AMD EPYC).", "Together these used 6.9 vCPU-minutes."]}}